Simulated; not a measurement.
{"formula": "LaMg2Ni2", "space_group": "C2/m", "property": "electric field gradients and quadrupole couplings", "method": {"name": "r²SCAN", "program": "our DFT code", "known_error": "In our tests on 74 crystals, 83 quadrupole couplings of various elements lay typically 10% from the measured ones, and within 25% four times in five, though small ones can be far off."}, "notes": ["The gradients are for atoms at rest. Vzz is the tensor's principal value of largest size. A coupling is the size of eQVzz/h, for the isotope's tabulated quadrupole moment Q (Stone, IAEA, INDC(NDS)-0833, 2021).", "The gradient at Ni is less sure than the known error says. In our repeats of gradients over 0.3 × 10²¹ V/m² that passed our other checks, our DFT code's and VASP's sizes differed by over a quarter at 17 of 48 sites of Ni and 12 of 44 of Ir, against 4% of all others."], "caution": "Some of these results are doubtful; see the notes after them.", "structure": {"cell": {"a": 10.151, "b": 3.932, "c": 5.261, "beta": 103.89}, "sites": [["La", "2a", 0, 0, 0], ["Mg", "4i", 0.3405, 0, 0.4202], ["Ni", "4i", 0.2793, 0, 0.8978]], "relaxed_in": "r²SCAN", "starting_structure": "a calculated one from the Alexandria database"}, "values": {"sites": {"La": {"Vzz_1e21_V_per_m2": -9.61, "asymmetry": 0.25, "Vzz_axis": "at 42° to its shortest bond (to Ni)", "isotope": "139La", "quadrupole_coupling_size_MHz": 47.9, "highest_NQR_line_MHz": 10.2}, "Mg": {"Vzz_1e21_V_per_m2": -1.78, "asymmetry": 0.16, "isotope": "25Mg", "quadrupole_coupling_size_MHz": 8.58, "highest_NQR_line_MHz": 2.56}, "Ni": {"Vzz_1e21_V_per_m2": 4.16, "asymmetry": 0.15, "isotope": "61Ni", "quadrupole_coupling_size_MHz": 16.3, "highest_NQR_line_MHz": 8.17}}}, "ground_state": {"method": "r²SCAN", "program": "our DFT code", "energy_above_hull_meV_per_atom": 13, "magnetic_order": "none"}, "notes_on_the_results": {"notes": ["At Mg and Ni, a coarser mesh of k-points may change the gradient by up to a quarter, or by 0.04 × 10²¹ V/m² where it is small."]}, "run_times": {"this_property": ["Our DFT code, r²SCAN single point with electric field gradients, 2 runs (5 atoms): 14 s (1,920 k-points) and 31 s (4,096 k-points) on 16 vCPUs (AMD EPYC)."]}}